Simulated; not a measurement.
{"formula": "Cs3TiTe3", "space_group": "C2/m", "property": "magnetic ground state among collinear orders", "method": {"name": "r²SCAN+rVV10", "program": "dft", "known_error": "On insulators without a U in our tests, it told rightly whether a magnet has a net moment or is an antiferromagnet in 124 of 135, missed measured ordered moments by 0.4 μB on average, and gave an order to 9 of 22 that really have none. Its competing phases and elements may have used any of our builds. Put on one zero, their energies agreed within 0.13 meV per atom in nine of ten, but about one magnetic run in fifty ended in another state."}, "notes": ["The moments are spins alone, and a site's is that within a sphere whose radius is about 0.4 of its atom's shortest bond.", "The values with spin–orbit coupling rest on a further run, with no atom moved and the spins started along c. All the others leave it out.", "Without a U, the gap in r²SCAN+rVV10 of a compound with moments on an open d shell can be several times too narrow."], "caution": "Some of these results are doubtful; see the notes after them.", "structure": {"cell": {"a": 9.661, "b": 14.089, "c": 9.614, "beta": 107.54}, "sites": [["Cs", "4g", 0, 0.1599, 0], ["Cs", "4h", 0, 0.3011, 0.5], ["Cs", "4i", 0.3887, 0, 0.1301], ["Ti", "4i", 0.1343, 0, 0.6376], ["Te", "4i", 0.1452, 0, 0.3613], ["Te", "8j", 0.2292, 0.3485, 0.2228]], "relaxed_in": "r²SCAN+rVV10", "starting_structure": "a calculated one from the Alexandria database"}, "values": {"magnetic_order": "antiferromagnetic", "kind_of_order_is_decided_in_this_method": true, "net_moment_μB_per_formula_unit": 0.0, "site_moments_μB": {"Ti": [0.45, -0.45]}, "with_spin_orbit": {"sizes_of_spin_moments_μB": {"Ti": 0.45}}, "without_it_on_the_same_k_points": {"sizes_of_spin_moments_μB": {"Ti": 0.45}}, "list_of_orders": [{"order": "spins opposed in all of the Ti–Ti pairs at 3.10 Å, all at 8.07 Å and none at 8.14 Å", "energy_meV_per_magnetic_atom": -59}, {"order": "the ground state's order (spins opposed in all of the Ti–Ti pairs at 3.10 Å, all at 8.07 Å and all at 8.14 Å)", "energy_meV_per_magnetic_atom": -59}, {"order": "spins opposed in all of the Ti–Ti pairs at 3.10 Å, none at 8.07 Å and none at 8.14 Å", "energy_meV_per_magnetic_atom": -59}, {"order": "spins opposed in all of the Ti–Ti pairs at 3.10 Å, half at 8.07 Å and none at 8.14 Å", "energy_meV_per_magnetic_atom": -59}, {"order": "parallel spins (0.9 μB on Ti)", "energy_meV_per_magnetic_atom": 0}]}, "ground_state": {"method": "r²SCAN+rVV10", "program": "dft", "energy_above_hull_meV_per_atom": 0}, "notes_on_the_results": {"notes": ["By their coarse meshes of k-points, the list's energies can be several meV off.", "Spins are opposed in all of the Ti–Ti pairs at 3.10 Å. The spins form alternating (001) layers, 2.5 to 6.6 Å apart.", "This is the lowest state found from 25 collinear starts. The list's distances and energies, per Ti, are from rougher runs with fewer k-points, on one structure close to the final one. With the two compared states relaxed and with the full k-points, this state lies 26 meV per Ti below parallel spins. The list leaves out further states, from +0.3 up."]}}